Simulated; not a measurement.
{"formula": "C14H14Br4O5", "space_group": "P-1", "property": "electric field gradients and quadrupole couplings", "method": {"name": "r²SCAN+rVV10", "program": "dft", "known_error": "In our tests on 74 crystals, 83 quadrupole couplings of various elements lay typically 10% from the measured ones, and within 25% four times in five, though small ones can be far off."}, "notes": ["The gradients are for atoms at rest. Vzz is the tensor's principal value of largest size. A coupling is the size of eQVzz/h, for the isotope's tabulated quadrupole moment Q (Stone, IAEA, INDC(NDS)-0833, 2021). A site's number counts its element's sites in the structure's order.", "Our tests had no ²H. Where water or a CH₃, NH₃ or NH₄ group turns, a measured coupling is an average, and can be far smaller.", "The remaining notes are on the crystal's structure and ground state.", "In a crystal of molecules, the gap in r²SCAN+rVV10 was typically 35 to 45% narrower than by G₀W₀ in our tests."], "caution": "Some of these results are doubtful; see the notes after them.", "values": {"sites": {"C1": {"Vzz_1e21_V_per_m2": 1.94, "asymmetry": 0.37}, "C2": {"Vzz_1e21_V_per_m2": 2.08, "asymmetry": 0.18}, "C3": {"Vzz_1e21_V_per_m2": 4.06, "asymmetry": 0.27}, "C4": {"Vzz_1e21_V_per_m2": 3.13, "asymmetry": 0.92}, "C5": {"Vzz_1e21_V_per_m2": -2.73, "asymmetry": 0.18}, "C6": {"Vzz_1e21_V_per_m2": 3.17, "asymmetry": 0.68}, "C7": {"Vzz_1e21_V_per_m2": 2.04, "asymmetry": 0.3}, "C8": {"Vzz_1e21_V_per_m2": 1.97, "asymmetry": 0.3}, "C9": {"Vzz_1e21_V_per_m2": 3.31, "asymmetry": 0.61}, "C10": {"Vzz_1e21_V_per_m2": -2.83, "asymmetry": 0.3}, "C11": {"Vzz_1e21_V_per_m2": 3.29, "asymmetry": 0.89}, "C12": {"Vzz_1e21_V_per_m2": 1.98, "asymmetry": 0.34}, "C13": {"Vzz_1e21_V_per_m2": 2.37, "asymmetry": 0.3}, "C14": {"Vzz_1e21_V_per_m2": 3.72, "asymmetry": 0.32}, "H1": {"Vzz_1e21_V_per_m2": 2.87, "asymmetry": 0.07, "isotope": "2H", "quadrupole_coupling_size_MHz": 0.198, "highest_NQR_line_MHz": 0.152}, "H2": {"Vzz_1e21_V_per_m2": 3.35, "asymmetry": 0.12, "isotope": "2H", "quadrupole_coupling_size_MHz": 0.231, "highest_NQR_line_MHz": 0.181}, "H3": {"Vzz_1e21_V_per_m2": 3.37, "asymmetry": 0.12, "isotope": "2H", "quadrupole_coupling_size_MHz": 0.233, "highest_NQR_line_MHz": 0.182}, "H4": {"Vzz_1e21_V_per_m2": 2.65, "asymmetry": 0.09, "isotope": "2H", "quadrupole_coupling_size_MHz": 0.183, "highest_NQR_line_MHz": 0.141}, "H5": {"Vzz_1e21_V_per_m2": 2.64, "asymmetry": 0.07, "isotope": "2H", "quadrupole_coupling_size_MHz": 0.183, "highest_NQR_line_MHz": 0.14}, "H6": {"Vzz_1e21_V_per_m2": 2.87, "asymmetry": 0.08, "isotope": "2H", "quadrupole_coupling_size_MHz": 0.199, "highest_NQR_line_MHz": 0.153}, "H7": {"Vzz_1e21_V_per_m2": 3.35, "asymmetry": 0.11, "isotope": "2H", "quadrupole_coupling_size_MHz": 0.231, "highest_NQR_line_MHz": 0.18}, "H8": {"Vzz_1e21_V_per_m2": 2.97, "asymmetry": 0.15, "isotope": "2H", "quadrupole_coupling_size_MHz": 0.205, "highest_NQR_line_MHz": 0.162}, "H9": {"Vzz_1e21_V_per_m2": 2.9, "asymmetry": 0.08, "isotope": "2H", "quadrupole_coupling_size_MHz": 0.2, "highest_NQR_line_MHz": 0.154}, "H10": {"Vzz_1e21_V_per_m2": 3.9, "asymmetry": 0.14, "isotope": "2H", "quadrupole_coupling_size_MHz": 0.27, "highest_NQR_line_MHz": 0.212}, "H11": {"Vzz_1e21_V_per_m2": 2.67, "asymmetry": 0.08, "isotope": "2H", "quadrupole_coupling_size_MHz": 0.185, "highest_NQR_line_MHz": 0.142}, "H12": {"Vzz_1e21_V_per_m2": 2.64, "asymmetry": 0.08, "isotope": "2H", "quadrupole_coupling_size_MHz": 0.182, "highest_NQR_line_MHz": 0.14}, "H13": {"Vzz_1e21_V_per_m2": 3.06, "asymmetry": 0.2, "isotope": "2H", "quadrupole_coupling_size_MHz": 0.212, "highest_NQR_line_MHz": 0.17}, "H14": {"Vzz_1e21_V_per_m2": 2.86, "asymmetry": 0.06, "isotope": "2H", "quadrupole_coupling_size_MHz": 0.198, "highest_NQR_line_MHz": 0.151}, "O1": {"Vzz_1e21_V_per_m2": 15.2, "asymmetry": 0.6, "isotope": "17O", "quadrupole_coupling_size_MHz": 9.41, "highest_NQR_line_MHz": 2.66}, "O2": {"Vzz_1e21_V_per_m2": -15.2, "asymmetry": 0.95, "isotope": "17O", "quadrupole_coupling_size_MHz": 9.39, "highest_NQR_line_MHz": 2.5}, "O3": {"Vzz_1e21_V_per_m2": -12.4, "asymmetry": 0.86, "isotope": "17O", "quadrupole_coupling_size_MHz": 7.67, "highest_NQR_line_MHz": 2.07}, "O4": {"Vzz_1e21_V_per_m2": 15.5, "asymmetry": 0.76, "isotope": "17O", "quadrupole_coupling_size_MHz": 9.59, "highest_NQR_line_MHz": 2.64}, "O5": {"Vzz_1e21_V_per_m2": -16.4, "asymmetry": 0.94, "isotope": "17O", "quadrupole_coupling_size_MHz": 10.1, "highest_NQR_line_MHz": 2.7}, "Br1": {"Vzz_1e21_V_per_m2": 73.4, "asymmetry": 0.07, "Vzz_axis": "towards a neighbouring C", "isotope": "79Br", "quadrupole_coupling_size_MHz": 548, "highest_NQR_line_MHz": 274}, "Br2": {"Vzz_1e21_V_per_m2": 74.9, "asymmetry": 0.04, "Vzz_axis": "towards a neighbouring C", "isotope": "79Br", "quadrupole_coupling_size_MHz": 559, "highest_NQR_line_MHz": 280}, "Br3": {"Vzz_1e21_V_per_m2": 73.6, "asymmetry": 0.05, "Vzz_axis": "towards a neighbouring C", "isotope": "79Br", "quadrupole_coupling_size_MHz": 550, "highest_NQR_line_MHz": 275}, "Br4": {"Vzz_1e21_V_per_m2": 73.5, "asymmetry": 0.04, "Vzz_axis": "towards a neighbouring C", "isotope": "79Br", "quadrupole_coupling_size_MHz": 549, "highest_NQR_line_MHz": 275}}}, "structure": {"cell": {"a": 6.738, "b": 8.335, "c": 15.445, "alpha": 99.71, "beta": 92.9, "gamma": 100.96}, "sites": [["C", "2i", 0.0144, 0.4366, 0.1768], ["C", "2i", 0.0136, 0.348, 0.2451], ["C", "2i", 0.0441, 0.6479, 0.9174], ["C", "2i", 0.0634, 0.4321, 0.3312], ["C", "2i", 0.0666, 0.6111, 0.1951], ["C", "2i", 0.1113, 0.6911, 0.2827], ["C", "2i", 0.1121, 0.6036, 0.3517], ["C", "2i", 0.3759, 0.1926, 0.7538], ["C", "2i", 0.3755, 0.2561, 0.6763], ["C", "2i", 0.412, 0.4264, 0.676], ["C", "2i", 0.4162, 0.3052, 0.8324], ["C", "2i", 0.4499, 0.5371, 0.7568], ["C", "2i", 0.4538, 0.4755, 0.8348], ["C", "2i", 0.4845, 0.7207, 0.756], ["H", "2i", 0.0272, 0.7865, 0.7688], ["H", "2i", 0.1047, 0.8097, 0.1407], ["H", "2i", 0.0573, 0.0617, 0.0923], ["H", "2i", 0.0883, 0.3609, 0.0442], ["H", "2i", 0.1508, 0.586, 0.9481], ["H", "2i", 0.1505, 0.6684, 0.419], ["H", "2i", 0.1682, 0.9394, 0.0346], ["H", "2i", 0.2555, 0.83, 0.8942], ["H", "2i", 0.3483, 0.06, 0.7523], ["H", "2i", 0.3707, 0.405, 0.5507], ["H", "2i", 0.3649, 0.2379, 0.2657], ["H", "2i", 0.3747, 0.7432, 0.707], ["H", "2i", 0.4, 0.1157, 0.1362], ["H", "2i", 0.4837, 0.5614, 0.897], ["O", "2i", 0.067, 0.6879, 0.1256], ["O", "2i", 0.1297, 0.8207, 0.9251], ["O", "2i", 0.1683, 1.0011, 0.0947], ["O", "2i", 0.4149, 0.4925, 0.602], ["O", "2i", 0.4665, 0.816, 0.8395], ["Br", "2i", 0.0651, 0.3057, 0.4224], ["Br", "2i", 0.1661, 0.9262, 0.3101], ["Br", "2i", 0.3294, 0.1083, 0.5663], ["Br", "2i", 0.4166, 0.2236, 0.9405]], "relaxed_in": "r²SCAN+rVV10", "starting_structure": "a measured one from the Crystallography Open Database"}, "ground_state": {"method": "r²SCAN+rVV10", "program": "dft", "energy_above_hull_meV_per_atom": 236, "magnetic_order": "none"}, "notes_on_the_results": {"notes": ["By Löwdin's projections, Br2's p orbital along the axis of Vzz holds 1.20 electrons, and the two across it 1.94 each on average; Br3's p orbital along the axis of Vzz holds 1.20 electrons, and the two across it 1.93 each on average; Br4's p orbital along the axis of Vzz holds 1.21 electrons, and the two across it 1.94 each on average. These counts move charge from anions to cations, so they compare only between sites with like neighbours, and to about 0.03 electron. In our tests such counts followed large changes of a gradient, but not always those of about 10%.", "Where the asymmetry is near 1, Vzz's sign and axis say little.", "The remaining notes are on the crystal's structure and ground state.", "Its volume ends 7% smaller than in the measured structure from which it began. The calculation leaves out thermal and zero-point expansion."]}, "run_times": {"this_property": ["r²SCAN+rVV10 single point with electric field gradients (74 atoms, 50 k-points): 47 s on 16 vCPUs (Intel Xeon).", "r²SCAN+rVV10 single point (74 atoms, 50 k-points): 58 s on 16 vCPUs (Intel Xeon).", "Together these used 28 vCPU-minutes."]}}